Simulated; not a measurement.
{"formula": "TaPo2Cl6", "space_group": "P-1", "property": "relaxed structure and formation energy", "method": {"name": "r²SCAN+rVV10", "program": "our DFT code", "known_error": "On crystals of molecules or chains in our tests, it missed measured formation enthalpies by 0.07 eV per atom and volumes by 3% on average."}, "notes": ["The values with spin–orbit coupling rest on a further run, with no atom moved. All the others leave it out. In our tests on six compounds, our DFT code and VASP differed by 0.01 eV per atom on average in the coupling's effect on the formation energy.", "The hull is built from a list of measured and predicted phases of these elements, in the same method. Most of those were relaxed by a learned potential and then loosely by DFT, which in a few left the potential's cell as it was.", "In our tests the cohesive energies of 22 transition metals missed by 0.4 eV per atom on average, and a compound carries its elements' errors in proportion.", "Without spin–orbit coupling, which lowers free atoms of Tl, Pb, Bi and Po, the cohesive energy is too high.", "The density takes Po's mass number as 209.", "A label such as Po1 counts that element's sites, in the structure's order.", "The formation energy is relative to bcc Ta, simple cubic Po and Cl₂ molecules.", "Our list of phases has no other structure of this formula, so none was compared.", "Nearly all the compounds of Po from which the hull is built are copies of like elements' compounds, so a missing competing phase is likelier than usual.", "Polonium has no stable isotope, so this crystal is radioactive.", "Its two gaps alone don't show whether spin–orbit coupling has inverted the bands.", "Without spin–orbit coupling, the gap in r²SCAN+rVV10 of a compound of Pb, Bi or Po can be far wider than the real one, as it is in PbTe and Bi₂Te₃."], "caution": "Some of these results are doubtful; see the notes after them.", "values": {"formation_energy_eV_per_atom": -1.238, "energy_above_hull_meV_per_atom": 2, "cohesive_energy_eV_per_atom": 3.58, "band_gap_eV": 0.29, "gap_is_direct": true, "least_direct_gap_eV": 0.29, "density_g_per_cm3": 5.21, "volume_Å3_per_atom": 28.77, "magnetic_order": "none", "formation_energy_with_spin_orbit_eV_per_atom": -1.249, "band_gap_with_spin_orbit_eV": 0.58, "least_direct_gap_with_spin_orbit_eV": 0.58, "dimensions_of_bonding": 1, "is_polar": false, "nearest_neighbours_Å": {"Ta–Cl": 2.32, "Po–Po": 2.88}, "neighbours": {"Ta": "6 Cl at 2.32 to 2.40 Å [TaCl₆ octahedron]", "Po1": "2 Po at 2.88 and 2.89 Å (89° apart)", "Po2": "2 Po at 2.88 and 2.89 Å (91° apart) and 2 Cl at 3.28 and 3.30 Å [1 more Cl at 3.42 Å]", "Cl1 and Cl5": "1 Ta at 2.36 to 2.40 Å and 1 Po at 3.28 to 3.30 Å (Ta–Cl–Po 134 to 138°)", "Cl2, Cl3, Cl4 and Cl6": "1 Ta at 2.32 to 2.39 Å"}, "lowest_mixture_of_other_formulas": [{"formula": "TaCl5", "space_group": "C2/m", "share_of_atoms": 0.667, "formation_energy_eV_per_atom": -1.654, "structure_is_from": "the Materials Project"}, {"formula": "Po2Cl", "space_group": "Pnma", "share_of_atoms": 0.333, "formation_energy_eV_per_atom": -0.412, "structure_is_by_analogy": true}], "energy_above_that_mixture_meV_per_atom": 2}, "structure": {"cell": {"a": 6.299, "b": 7.734, "c": 11.196, "alpha": 78.3, "beta": 76.75, "gamma": 92.22}, "sites": [["Ta", "2i", 0.2092, 0.1705, 0.1867], ["Po", "2i", 0.2391, 0.652, 0.5009], ["Po", "2i", 0.3849, 0.4016, 0.6863], ["Cl", "2i", 0.0914, 0.4574, 0.2055], ["Cl", "2i", 0.1536, 0.9519, 0.7176], ["Cl", "2i", 0.13, 0.2061, -0.0093], ["Cl", "2i", 0.2699, 0.1349, 0.3926], ["Cl", "2i", 0.3208, 0.885, 0.1776], ["Cl", "2i", 0.4388, 0.6958, 0.9017]], "relaxed_in": "r²SCAN+rVV10", "before_relaxation": {"source": "a guess, made by putting other elements into another crystal's structure, with its cell estimated from like compounds, by learned potentials and a fit to DFT's volumes", "space_group": "P-1", "cell": {"a": 6.858, "b": 7.385, "c": 11.44, "alpha": 80.41, "beta": 77.89, "gamma": 86.07}, "sites": [["Ta", "2i", 0.2167, 0.1748, 0.1928], ["Po", "2i", 0.2556, 0.6737, 0.5103], ["Po", "2i", 0.402, 0.3853, 0.6734], ["Cl", "2i", 0.0738, 0.4645, 0.2476], ["Cl", "2i", 0.0992, 0.9548, 0.72], ["Cl", "2i", 0.129, 0.2462, 0.0062], ["Cl", "2i", 0.2937, 0.1076, 0.3927], ["Cl", "2i", 0.3481, 0.8844, 0.1542], ["Cl", "2i", 0.4768, 0.6895, 0.8762]]}}, "notes_on_the_results": {"notes": ["DFT reaches this structure both by itself and after a learned potential has taken the relaxation's first steps. No distortion of lower symmetry was looked for, except any that an order of spins or orbitals brings, so the crystal may be unstable against one.", "With a gap as narrow as this crystal's, r²SCAN+rVV10 can put the wrong valley lowest, as it does in Ge.", "The crystal's relaxation moved far from the starting structure.", "The strongest bonds, judged by their lengths, form chains, and the shortest contact between those is Po–Cl at 3.42 Å.", "No moments survive from a start with parallel spins.", "The band gap is direct, at the zone-boundary point k = (0.5, 0, 0.5). Here k is in the reciprocal axes of the conventional cell."]}, "run_times": {"relaxation_and_ground_state": ["The learned potential PET-MAD, first guess at the structure, which DFT may not use (18 atoms): 20 s on 4 vCPUs (AMD EPYC).", "Our DFT code, r²SCAN+rVV10 single point, 5 runs (18 atoms): from 20 s (24 k-points) to 2.0 min (24 k-points, spin-polarised) on 16 vCPUs, summing to 4.6 min.", "Our DFT code, r²SCAN+rVV10 relaxation, unconverged (18 atoms, 90 k-points, 30 steps): 21 min on 16 vCPUs (Intel Xeon).", "Our DFT code, r²SCAN+rVV10 relaxation, 4 runs (18 atoms): from 2.5 min (18 k-points, 13 steps) to 6.8 min (18 k-points, 22 steps) on 16 vCPUs (Intel Xeon), summing to 21 min.", "Our DFT code, r²SCAN+rVV10 single point with band energies, 2 runs (18 atoms, 48 k-points): 48 s (bands at 33 k-points) and 89 s (bands at 154 k-points) on 16 vCPUs (Intel Xeon).", "Our DFT code, r²SCAN+rVV10+SOC single point with band energies, 2 runs (18 atoms, 24 k-points): 3.1 min (bands at 14 k-points) and 44 min (with a search for the band edges over many further k-points) on 16 vCPUs (Intel Xeon).", "Together these used 26 vCPU-hours."]}}